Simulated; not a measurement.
{"formula": "Ba4AuIn3", "space_group": "P4/mmm", "property": "plasma frequency and Fermi velocity", "method": {"name": "r²SCAN", "program": "The DFT code and BoltzTraP2 26.3.1", "known_error": "In our tests on 28 metals, its plasma frequencies missed the measured ones by 13% in the median and were mostly too high, most of all in the magnets Fe and FeSn, at 1.7 and 2.6 times the measured."}, "notes": ["BoltzTraP2 interpolated the bands from 624 irreducible k-points. The sums over the Fermi surface are at 300 K, without spin–orbit coupling. The plasma frequency is Drude's, unscreened. All electrons are taken to have one mean free path λ, which isn't calculated. Correlations that make electrons heavier are left out.", "These are the figures of the magnetic order that is given, and can change much with that order."], "caution": "The crystal's structure or ground state is in some doubt; see the notes after the results.", "structure": {"cell": {"a": 4.166, "c": 17.037}, "sites": [["Ba", "2g", 0, 0, 0.1145], ["Ba", "2g", 0, 0, 0.3722], ["Au", "1c", 0.5, 0.5, 0], ["In", "1d", 0.5, 0.5, 0.5], ["In", "2h", 0.5, 0.5, 0.2454]], "relaxed_in": "r²SCAN", "starting_structure": "a calculated one from the Alexandria database"}, "values": {"plasma_frequency_eV": 2.65, "rms_fermi_velocity_1e5_m_per_s": 3.89, "resistivity_times_mean_free_path_1e-16_ohm_m2": 30.2, "lowest_plasma_frequency_eV": 2.12, "highest_plasma_frequency_eV": 2.88, "resistivity_times_mean_free_path_along_best_axis_1e-16_ohm_m2": 25.6, "resistivity_times_mean_free_path_along_worst_axis_1e-16_ohm_m2": 47.2}, "ground_state": {"method": "r²SCAN", "program": "dft", "energy_above_hull_meV_per_atom": 62, "magnetic_order": "antiferromagnetic", "kind_of_order_is_decided_in_this_method": false}, "notes_on_the_results": {"notes": ["The plasma frequency is 2.88 eV in the ab plane and 2.12 along c, with a root mean square of 2.65. On their own k-mesh, these sums have 0.66 states per eV and atom at the Fermi level.", "The resistivity times λ is 25.6 × 10⁻¹⁶ Ω m² in the ab plane and 47.2 along c, with a harmonic mean of 30.2.", "The remaining notes are on the crystal's structure and ground state.", "The magnetic order is undecided, since the lowest states are too close to rank with confidence. Only some starts reach its moments, and DFT often gives such a metal moments that the real one lacks, so this one's may not be real."]}, "run_times": {"this_property": ["r²SCAN single point with band energies, 9 runs (16 atoms, 144 k-points, spin-polarised): from 31 s (bands at 24 k-points) to 2.7 min (bands at 320 k-points) on 16 vCPUs (AMD EPYC), summing to 17 min.", "BoltzTraP2, band interpolation and Boltzmann transport, 5 runs (16 atoms, 18 bands): from 4 s (24 irreducible k-points) to 10 s (624 irreducible k-points) on 4 vCPUs (AMD EPYC), summing to 32 s.", "Together these used 4.5 vCPU-hours."]}}